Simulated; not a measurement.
{"formula": "NaLiOsBr6", "space_group": "P-31c", "property": "band gap", "method": {"name": "HSE06, without phonons or spin–orbit coupling", "program": "dft", "known_error": "In our one test on a magnet of a 4d or 5d metal HSE06's gap was about 2 eV wider than the measured one, and in 44 magnetic insulators of 3d metals it missed by 0.7 eV on average."}, "notes": ["Whether the gap is direct is judged in the zone of the magnetic cell, which is twice as large as the crystal's primitive cell and folds its bands.", "Spin–orbit coupling, which is left out, may change this gap.", "The remaining notes are on the crystal's structure and ground state.", "The magnetic orders were compared without spin–orbit coupling, which is strong on Os, and can change which is lowest.", "r²SCAN+rVV10 can choose the wrong magnetic order, or give one to a crystal that really has none."], "caution": "The crystal's structure or ground state is in some doubt; see the notes after the results.", "structure": {"cell": {"a": 6.665, "c": 12.398}, "sites": [["Na", "2b", 0, 0, 0], ["Li", "2c", "1/3", "2/3", 0.25], ["Os", "2d", "2/3", "1/3", 0.25], ["Br", "12i", 0.0206, 0.3695, 0.6339]], "relaxed_in": "r²SCAN+rVV10", "starting_structure": "a calculated one from the Alexandria database"}, "values": {"band_gap_eV": 1.33, "gap_type": "direct", "least_direct_gap_eV": 1.33, "band_gap_with_spin_orbit_eV": null}, "ground_state": {"method": "r²SCAN+rVV10", "program": "dft", "energy_above_hull_meV_per_atom": 32, "band_gap_eV": 0.33, "band_gap_with_spin_orbit_eV": 0.37, "magnetic_order": "antiferromagnetic"}, "notes_on_the_results": {"notes": ["HSE06 with spin–orbit coupling isn't set up here for magnets. The change that the coupling makes in r²SCAN+rVV10 would leave a gap of 1.37 eV, but what it does to this partly filled shell there needn't hold in HSE06.", "The remaining notes are on the crystal's structure and ground state.", "In its magnetic order, a distortion strains the crystal by up to 0.3% and shifts atoms by up to 0.02 Å, which is averaged out in the structure that is given.", "The ground state's band edges weren't searched for again with spin–orbit coupling, so its gap with that may be too wide.", "By the formula's charges, its Os has four 5d electrons, and in an octahedron spin–orbit coupling usually leaves such an ion with no moment (J = 0). So the real crystal may well have no moments on Os, and no order of them. In our tests K₂OsBr₆ and Ba₂YIrO₆ kept their moments even with the coupling, though both are really non-magnetic (Warzanowski et al., doi:10.1103/PhysRevB.108.125120, 2023; and Hammerath et al., arXiv:1707.06027, 2017)."]}, "run_times": {"this_property": ["HSE06 single point with band energies (36 atoms, 6 k-points, bands at 6 k-points, spin-polarised): 3.3 min on 32 vCPUs (Intel Xeon)."]}}